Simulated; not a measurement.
{"formula": "SnGeVO6", "space_group": "P4_2nm", "property": "band gap", "method": {"name": "HSE06, without phonons or spin–orbit coupling, but for the values that name the coupling", "program": "dft", "known_error": "In our tests on seven magnetic oxides of Ti or V, HSE06's gap was 0.9 to 2.2 eV wider than the measured one."}, "notes": ["HSE06's band edges were sought on its k-mesh, at points where the ground state's bands lie at or near their edges, and where its own levels pointed to a narrower gap. So a place that symmetry doesn't fix is usually taken from those bands, and is only rough.", "Excitations within a partly filled d shell can absorb light far below this gap.", "That is with the moments along c, and is only an estimate, since a magnet's band edges may be other states in the two methods.", "Coordinates of k are in the reciprocal axes of the conventional cell.", "The remaining notes are on the crystal's structure and ground state.", "r²SCAN+U can choose the wrong magnetic order, or give one to a crystal that really has none.", "A U can give moments to a compound with one d electron that really has none, as it does the metal SrVO₃, and VO₂, whose ions really pair."], "values": {"band_gap_eV": 3.13, "gap_type": "indirect", "valence_top_at": "Γ", "conduction_bottom_at": "near k = (0.36, 0.36, 0.04)", "least_direct_gap_eV": 3.28, "least_direct_gap_at": "near k = (0.31, 0.31, 0)", "band_gap_with_spin_orbit_eV": 3.13, "sizes_of_the_largest_moments_within_atomic_spheres_μB": {"V": 0.82}}, "structure": {"cell": {"a": 4.534, "c": 9.077}, "sites": [["Sn", "2a", 0, 0, 0], ["Ge", "2a", 0, 0, 0.3342], ["V", "2a", 0, 0, 0.6663], ["O", "4c", 0.1835, 0.1835, 0.4981], ["O", "4c", 0.2012, 0.2012, 0.178], ["O", "4c", 0.2051, 0.2051, 0.8273]], "relaxed_in": "r²SCAN+U (U = 1 eV on V)", "starting_structure": "a calculated one from the Alexandria database"}, "ground_state": {"method": "r²SCAN+U", "program": "dft", "energy_above_hull_meV_per_atom": 23, "band_gap_eV": 1.66, "band_gap_with_spin_orbit_eV": 1.66, "magnetic_order": "antiferromagnetic"}, "notes_on_the_results": {"notes": ["Spin–orbit coupling doesn't change the gap in r²SCAN+U on this structure, and so is taken not to change HSE06's."]}, "run_times": {"this_property": ["HSE06 single point with band energies (18 atoms, 75 k-points, bands at 8 k-points, spin-polarised): 1.8 min on 16 vCPUs (AMD EPYC)."]}}